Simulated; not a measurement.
{"property": "capture of carriers at a defect's level", "host": "β-Ga₂O₃", "formula": "Ga2O3", "space_group": "C2/m", "defect": "N on a site of O next to Ti on a site of Ga", "symbol": "N_O–Ti_Ga", "level": "(+2/+1)", "lies_on": "site 2 of Ga's 2 kinds (6 O at a mean 2.00 Å in the crystal) and site 3 of O's 3 kinds (3 Ga at a mean 1.87 Å in the crystal)", "series": ["Capture at the levels of N_O–Ti_Ga in β-Ga₂O₃", "Capture at the (+2/+1) level of N_O in β-Ga₂O₃, alone and with a neighbouring defect", "Capture at the (+2/+1) level of Ti_Ga in β-Ga₂O₃, alone and with a neighbouring defect"], "method": "Every value is calculated by DFT, and not measured, in our plane-wave PAW DFT code. Each is under its method's name: the screened hybrid HSE06; DD-r²SCAN, which is r²SCAN with a share of 1/ε∞ = 0.265 of unscreened exact exchange; the middle-range hybrid HISS; or plain r²SCAN, whose gap is too narrow. The cell has 170 sites, on r²SCAN's lattice, with one mean-value k-point and smooth cutoffs centred on 510 eV (HSE06 and HISS) and 540 eV (DD-r²SCAN and r²SCAN). Each charge's start came from a search of many sites, shapes and spins in r²SCAN and HSE06, on an earlier build. HSE06 relaxed those starts. To find two states that a downhill path joins, one charge's structure is then given the other charge and relaxed. Each method relaxed both states at those spins, and followed each along the line through the minima, with closed shells kept unpolarised. Lower electronic states were searched for at both minima's structures, and not at the other points. The points take a looser SCF tolerance than the default, which moved a test's energy by under 0.2 meV. Where the carrier leaves its orbital on the defect, the difference of the two curves is extended as a straight line. Levels have Kumagai and Oba's correction (Phys. Rev. B 89, 195205), and count from that method's own band edges. The ions beyond the cell are added, as a second vibration that a point charge displaces, to the relaxation energies, Huang–Rhys factors, light, barriers and cross-sections. Cross-sections follow Alkauskas, Yan and Van de Walle (Phys. Rev. B 90, 075202), on each method's anharmonic curves. All take HSE06's electron–phonon coupling with the bands within 26 meV of the edge, uncorrected for the cell's charge, and a point charge's Sommerfeld factor at HSE06's harmonic mean mass. That analysis is by our own code. There is no spin–orbit coupling, dispersion term, vibrational entropy or narrowing of the gap by vibrations.", "lab_check": {"result": "This kind missed most of the marks that were set before it was compared with measurements. Only its levels passed. The figures are HSE06's, mostly for Si, Ge and GaN, and no gate oxide or silicon nitride was checked.", "levels": "Passed in HSE06 and DD-r²SCAN, and missed in the other two. 55 of 57 were found, and missed by 0.13 eV on average (10% of the gap), and by up to 0.67. DD-r²SCAN's missed by 0.13, HISS's by 0.18 and r²SCAN's by 0.28. Differences within a host missed by 0.14 eV, which is 90% of their mean size, though those over 0.2 eV had the right sign in 93% of pairs. The only three in oxides (Ga₂O₃ and ZnO) were all about 0.4 eV too shallow (34 to 71% of their depth). HSE06's gaps of GaN and AlN are 8% too narrow, and the other hybrids' 5 to 16% too wide. Oxides' gaps may be further off.", "relaxation_energies": "Missed. 20 were too large by 0.17 eV on average (53% of the measured mean), as an offset and not a factor, and the other hybrids' were larger still. In GaN about 0.07 eV of that comes from how the measured ones are defined. Changes within a host were good to 28%, and those over 0.1 eV had the right sign in 96% of pairs. Ten phonon energies were 37% too low, largely as they leave out the ions beyond the cell.", "light": "Missed. All 16 energies were too low, by 0.45 eV on average (17%; DD-r²SCAN's missed by 12% and HISS's by 11%) and by up to 1.3 in ZnO, though changes over 0.2 eV within a host all had the right sign. Ten widths in GaN were within 11% on average, but their order was unreliable.", "cross_sections": "Missed badly. 30 of 44 got a value. The 16 that release under three times their relaxation energy were off by a median factor of 10, and by up to 10⁵. The other 14 were off by a median factor of about 6,000, and by up to 10¹⁰ or more, nearly all too low, as were all 7 at attractive centres.", "barriers": "Missed. The cross-sections' own had a value for only 11, which missed by 0.02 eV on average, or as much as their size. Of the 16 classical barriers on the curves, 8 were under 0.1 eV, and the rest were 0.12 to 2.3 eV. So a high barrier or a small cross-section here doesn't show that the real capture is slow."}, "known_error": "A random sample, of 69 levels of 25 defects, was repeated in HSE06 in a cell about twice as large, at one k-point. In gaps over 2 eV the levels moved by 0.3% of the gap on average, the relaxation energies by 1.5% of their mean and the barriers by 5% of theirs. In narrower gaps those were 1.3%, 7% and 27%, the last mostly in a few cases. Cross-sections typically moved under twofold, but at worst by over 10⁵ (in Ge). By the later, fuller set of those repeats, about one in nine distances between the minima, and one in seven Huang–Rhys factors, moved by 10% or more. Searching 26 crossings in all coordinates changed their barriers by about 20% of their mean, and lowered 5 by over 0.1 eV. In a small cell, VASP's HSE06 repeated 172 sums of the two relaxation energies to 0.3% of their mean in the wider gaps, and to 0.5% in the narrower. In one more it ended in another electronic state, and was 55% higher. A barrier that rests on an extended curve is rough. Searching 61 defects again, with three times the random moves, found a lower state at 7 of their 183 stable charges (4%).", "definitions": "Q is the mass-weighted distance along the straight line from the higher charge's minimum (x = 0) to the lower's (x = 1). A charge's relaxation energy is its energy at the other's structure above its own minimum. Its phonon energy is from the cell's curvature along Q about that minimum, and its Huang–Rhys factor counts the phonons in its relaxation. A barrier on the curves is the least classical energy at which the two states meet, with the carrier at its band's edge. Tunnelling or a crossing off the line can make a real activation energy far lower, and a repulsive centre's field adds to it. Marcus's is (released − λ)²/4λ, for the mean relaxation energy λ, where the two are within twofold. A capture is inverted if it releases more than the final charge's relaxation energy. Light's energies are vertical ones, between the level and that band's edge. They're given where they lie in the gap and both charges keep the carrier on the defect, and don't show that it glows. A width is at half height, for a Gaussian. It takes one vibration along the line for all those in the cell, and so is narrower than they would give wherever soft and stiff ones both take part. A cross-section is for direct capture by many phonons alone, into one final structure, and is the coefficient over √(3kT/m), with the density-of-states mass. It leaves out capture through excited or hydrogen-like states, other vibrations, Auger capture and light, so a real one can be far larger. The carrier is taken to be in its band, though many oxides trap holes by themselves. A host's atom between the sites, with an empty site beside it, has sometimes just swung aside by about 1 Å, with its bonds whole. A small v is a vacancy.", "notes_with_values_in_HSE06_unless_they_name_another_method": ["In this host HSE06 traps a hole with no defect, about 0.24 eV from its band's edge. So a defect binds one only by as much as its level is deeper than that.", "Some of these results are doubtful; see the notes after them."], "band_gap_eV": {"HSE06": 4.21, "DD-r²SCAN": 5.54, "HISS": 5.39, "r²SCAN": 3.02}, "level_above_valence_band_eV": {"HSE06": 1.39, "DD-r²SCAN": 1.78, "HISS": 1.87, "r²SCAN": 0.33}, "distance_between_the_minima_u½Å": {"HSE06": 4.21, "DD-r²SCAN": 4.25, "HISS": 4.36, "r²SCAN": 4.02}, "longest_move_of_an_atom_Å": {"HSE06": 0.57, "DD-r²SCAN": 0.58, "HISS": 0.59, "r²SCAN": 0.55}, "part_of_each_relaxation_energy_from_ions_beyond_the_cell_eV": 0.3, "states": [{"charge": 2, "net_spin_μB": 0, "structure_in_HSE06": "One N lies 0.63 Å from a 3-fold site of O, with 1 O at 1.50 Å, 2 Ga at 1.98 Å and 1 Ti at 2.11 Å. One Ti lies on a 6-fold site of Ga, with 5 O at 1.85 to 2.11 Å and 1 N at 2.11 Å. Those two atoms are 2.11 Å apart.", "relaxation_is_a_rough_one_from_an_extended_curve_in": "r²SCAN", "relaxation_energy_eV": {"HSE06": 2.37, "DD-r²SCAN": 2.49, "HISS": 2.79, "r²SCAN": 1.59}, "phonon_energy_meV": {"HSE06": 83, "DD-r²SCAN": 81, "HISS": 88, "r²SCAN": 73}, "Huang_Rhys_factor": {"HSE06": 29.0, "DD-r²SCAN": 31.0, "HISS": 32.0, "r²SCAN": 21.0}}, {"charge": 1, "net_spin_μB": 1, "structure_in_HSE06": "One N lies on a 3-fold site of O, with 2 Ga at 1.89 Å and 1 Ti at 2.01 Å. One Ti lies on a 6-fold site of Ga, with 5 O at 1.86 to 2.12 Å and 1 N at 2.01 Å. Those two atoms are 2.01 Å apart.", "relaxation_is_a_rough_one_from_an_extended_curve_in": "r²SCAN", "relaxation_energy_eV": {"HSE06": 2.96, "DD-r²SCAN": 3.14, "HISS": 2.85, "r²SCAN": 3.38}, "phonon_energy_meV": {"HSE06": 33, "DD-r²SCAN": 35, "HISS": 35, "r²SCAN": 32}, "Huang_Rhys_factor": {"HSE06": 85.0, "DD-r²SCAN": 86.0, "HISS": 77.0, "r²SCAN": 99.0}}], "electron_capture": {"reaction": "N_O–Ti_Ga(+2) + e⁻ → N_O–Ti_Ga(+1)", "centre": "attractive", "energy_released_eV": {"HSE06": 2.82, "DD-r²SCAN": 3.76, "HISS": 3.52, "r²SCAN": 2.7}, "barrier_rests_on_an_extended_curve_in": "HSE06, DD-r²SCAN, HISS and r²SCAN", "barrier_on_the_curves_eV": {"HSE06": 0.09, "DD-r²SCAN": 0.01, "HISS": 0.06, "r²SCAN": 0.05}, "Marcus's_barrier_eV": {"HSE06": 0.0, "DD-r²SCAN": 0.08, "HISS": 0.04}, "emitted_light_eV": {"DD-r²SCAN": 0.62, "HISS": 0.67}, "no_cross_section": "No usable electron–phonon coupling was obtained."}, "hole_capture": {"reaction": "N_O–Ti_Ga(+1) + h⁺ → N_O–Ti_Ga(+2)", "centre": "repulsive", "energy_released_eV": {"HSE06": 1.39, "DD-r²SCAN": 1.78, "HISS": 1.87, "r²SCAN": 0.33}, "Marcus's_barrier_eV": {"HSE06": 0.15, "DD-r²SCAN": 0.09, "HISS": 0.08}, "absorbed_light_that_frees_the_carrier_eV": {"DD-r²SCAN": 4.93, "HISS": 4.72}, "no_cross_section": "No usable electron–phonon coupling was obtained."}, "agreement_between_methods": {"the_level_lies": {"in the gap's lower half": "HSE06, DD-r²SCAN, HISS and r²SCAN"}, "the_lower_barrier_on_the_curves_is": {"the electron's": "HSE06, DD-r²SCAN, HISS and r²SCAN"}, "the_electron's_capture_is": {"not inverted": "HSE06 and r²SCAN", "inverted": "DD-r²SCAN and HISS"}, "the_hole's_capture_is": {"not inverted": "HSE06, DD-r²SCAN, HISS and r²SCAN"}, "range_of_λ_among_the_hybrids_as_percent_of_its_mean": 5}, "atoms_in_HSE06": {"orbital_that_takes_the_carrier": "By Löwdin's projections at x = 0.4 and one k-point, which can make like atoms differ, it has 53% on N1 (mostly p) and 27% on O1 (mostly p), and 1% on the half of the atoms that is furthest from the defect.", "bonds_and_near_distances_that_change_most_Å_from_+2_to_+1": ["O1–N1 1.499 → 2.641", "Ga5–O1 2.280 → 1.962", "Ga4–O1 2.022 → 1.844", "Ga3–O1 2.015 → 1.844", "N1–Ti1 2.106 → 2.009", "Ga2–N1 1.981 → 1.894"], "columns": "atom | place at x = 0, in Å from the defect's middle | move to x = 1, in Å | moments at x = 0 and 1, in μB | Bader charges likewise", "nearest_atoms": ["N1 | -1.04 0.00 0.16 | 0.07 0.00 -0.57 | 0.00 0.75 | -0.91 -1.17", "Ti1 | 1.04 0.00 -0.16 | -0.02 0.00 -0.05 | 0.00 0.02 | 2.40 2.42", "O1 | -1.37 0.00 1.62 | -0.17 0.00 0.55 | 0.00 0.06 | -0.93 -1.32", "O2 | 1.16 1.45 -1.30 | 0.09 0.03 -0.01 | 0.00 0.02 | -1.28 -1.27", "O3 | 1.16 -1.45 -1.30 | 0.09 -0.02 -0.01 | 0.00 0.02 | -1.28 -1.27", "O4 | 2.84 0.00 0.50 | 0.01 0.01 0.03 | 0.00 0.00 | -1.31 -1.33", "Ga1 | -1.98 1.53 -0.67 | -0.02 0.02 -0.08 | 0.00 0.03 | 1.92 1.92", "Ga2 | -1.98 -1.53 -0.67 | -0.03 -0.02 -0.08 | 0.00 0.03 | 1.92 1.92", "O5 | 0.85 -1.53 1.27 | -0.06 0.03 -0.01 | 0.00 0.01 | -1.34 -1.35", "O6 | 0.84 1.53 1.28 | -0.06 -0.02 -0.01 | 0.00 0.01 | -1.34 -1.35", "Ga3 | -0.50 -1.58 2.52 | -0.07 0.07 0.04 | 0.00 0.00 | 1.97 1.98", "Ga4 | -0.51 1.59 2.53 | -0.07 -0.07 0.04 | 0.00 0.00 | 1.96 1.98", "Ga5 | -3.63 0.00 1.89 | 0.14 0.00 0.06 | 0.00 0.00 | 2.03 2.05"]}, "curves_in_HSE06": {"columns": "x | Q in u½Å | the cell's energy in eV above its own minimum, of N_O–Ti_Ga(+2) | of N_O–Ti_Ga(+1). Brackets mark a point that the curve leaves out, as one charge's electrons are changing their state there or before it, and a dash one that wasn't obtained.", "points": ["-0.32 | -1.34 | 2.679 | (5.544)", "-0.26 | -1.08 | 1.454 | (4.272)", "-0.18 | -0.77 | 0.615 | (3.384)", "-0.15 | -0.63 | 0.373 | (3.120)", "0.00 | 0.00 | 0.000 | (2.660)", "0.20 | 0.84 | 0.317 | 2.022", "0.40 | 1.68 | 0.868 | 0.995", "0.60 | 2.53 | 1.377 | 0.396", "0.80 | 3.37 | 1.771 | 0.093", "1.00 | 4.21 | 2.077 | 0.000", "1.24 | 5.23 | 2.427 | 0.129", "1.53 | 6.43 | (2.934) | 0.592", "1.81 | 7.64 | (3.660) | 1.398", "2.12 | 8.91 | (4.686) | 2.611"]}, "host_crystal": {"primitive_cell_Å": ["0.0000 3.0398 0.0000", "-1.3888 0.0000 5.6410", "6.1283 -1.5199 0.0022"], "supercell_matrix": [[-2, -2, -1], [-4, 1, 0], [1, -1, -2]], "nearest_image_Å": 12.6, "means_over_directions_in_r²SCAN": {"optical_permittivity": 3.78, "static_permittivity": 11.0, "mean_longitudinal_optical_phonon_meV": 80}, "masses_of_one_band_and_valley_in_HSE06": {"electron": {"density_of_states": 0.27, "harmonic_mean": 0.27}, "hole": {"density_of_states": 3.7, "harmonic_mean": 3.6}}}, "notes_on_the_results": {"notes_with_values_in_HSE06_unless_they_name_another_method": ["At the other charge's structure N_O–Ti_Ga(+2) has a lower electronic state than the one whose values are given: by 0.30 eV in HSE06 (net spin 2 μB), 0.34 eV in DD-r²SCAN (net spin 2 μB) and 0.21 eV in HISS (net spin 2 μB).", "In the search for starts this pair at +2 and +1 lay above its separated parts at every Fermi level, so there it isn't bound, and would last only while they can't move.", "When the lowest N_O–Ti_Ga(+2) was given an electron, it relaxed to a state 1.91 eV above the lowest N_O–Ti_Ga(+1).", "In HSE06, DD-r²SCAN and HISS the carrier changes its orbital on the defect between the minima. The curves keep to one orbital, so barriers beyond that change are less sure."]}, "run_times": ["HSE06 relaxation and search for lower electronic states in our DFT code, 4 runs (170 atoms): 24 to 50 s each on one H100.", "HSE06 in our DFT code: both charges' relaxations, the points of both curves, and the searches for lower electronic states (170 atoms): 378 s on one H100.", "HSE06 relaxation of the perfect supercell, and band edges in the primitive cell, in our DFT code (170 atoms): 19 s on one H200.", "HSE06 electron–phonon couplings with the band edges in our DFT code (170 atoms): 72 s on one H100.", "DD-r²SCAN in our DFT code: both charges' relaxations, the points of both curves, and the searches for lower electronic states (170 atoms): 413 s on one H100.", "DD-r²SCAN relaxation of the perfect supercell, and band edges in the primitive cell, in our DFT code (170 atoms): 17 s on one H200.", "HISS in our DFT code: both charges' relaxations, the points of both curves, and the searches for lower electronic states (170 atoms): 340 s on one H100.", "HISS relaxation of the perfect supercell, and band edges in the primitive cell, in our DFT code (170 atoms): 51 s on one H200.", "r²SCAN in our DFT code: both charges' relaxations, the points of both curves, and the searches for lower electronic states (170 atoms): 1,125 s on 32 vCPUs (Intel Xeon 6975P-C).", "r²SCAN relaxation of the perfect supercell, and band edges in the primitive cell, in our DFT code (170 atoms): 20 s on 32 vCPUs (AMD EPYC)."]}